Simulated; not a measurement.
{"formula": "BaFe2Se3", "space_group": "Pmc2_1", "property": "magnetic ground state among collinear orders", "method": {"name": "r²SCAN+rVV10", "program": "dft", "known_error": "On insulators without a U in our tests, it told rightly whether a magnet has a net moment or is an antiferromagnet in 124 of 135, missed measured ordered moments by 0.4 μB on average, and gave an order to 9 of 22 that really have none. Its competing phases and elements may have used one too. Put on one zero, their energies agreed within 0.13 meV per atom in nine of ten, but about one magnetic run in fifty ended in another state."}, "notes": ["The moments are spins alone, and a site's is that within a sphere whose radius is about 0.4 of its atom's shortest bond.", "A label such as Fe2 counts that element's sites, in the structure's order.", "Without a U, the gap in r²SCAN+rVV10 of a compound with moments on an open d shell can be several times too narrow."], "caution": "Some of these results are doubtful; see the notes after them.", "structure": {"cell": {"a": 5.374, "b": 9.146, "c": 12.08}, "sites": [["Ba", "2a", 0, 0.2239, 0], ["Ba", "2b", 0.5, 0.2711, 0.3681], ["Fe", "4c", 0.2638, 0.1114, 0.6797], ["Fe", "4c", 0.2647, 0.3971, 0.6956], ["Se", "2a", 0, 0.0608, 0.2775], ["Se", "2a", 0, 0.2676, 0.5656], ["Se", "2a", 0, 0.4838, 0.3292], ["Se", "2b", 0.5, 0.0115, 0.0403], ["Se", "2b", 0.5, 0.2396, 0.8267], ["Se", "2b", 0.5, 0.4248, 0.093]], "relaxed_in": "r²SCAN+rVV10", "starting_structure": "a measured one from the Crystallography Open Database"}, "values": {"magnetic_order": "antiferromagnetic", "kind_of_order_is_decided_in_this_method": true, "net_moment_μB_per_formula_unit": 0.0, "site_moments_μB": {"Fe2": [3.17, -3.17], "Fe1": [3.18, -3.18], "Se5": [0.15, -0.15], "Se4": [0.13, -0.13], "Se6": [0.13, -0.13]}, "list_of_orders": [{"order": "the ground state's order (spins opposed in none of the Fe–Fe pairs at 2.49 Å, half at 2.67 Å, all at 5.37 Å and half at 6.34 Å)", "energy_meV_per_magnetic_atom": -120}, {"order": "spins opposed in none of the Fe–Fe pairs at 2.49 Å, half at 2.67 Å, all at 5.37 Å and all at 6.34 Å", "energy_meV_per_magnetic_atom": -117}, {"order": "spins opposed in none of the Fe–Fe pairs at 2.49 Å, half at 2.67 Å, none at 5.37 Å and half at 6.34 Å", "energy_meV_per_magnetic_atom": -26}, {"order": "spins opposed in half of the Fe–Fe pairs at 2.49 Å, none at 2.67 Å, all at 5.37 Å and none at 6.34 Å", "energy_meV_per_magnetic_atom": -19.0}, {"order": "parallel spins", "energy_meV_per_magnetic_atom": 0}, {"order": "spins opposed in all of the Fe–Fe pairs at 2.49 Å, none at 2.67 Å, none at 5.37 Å and all at 6.34 Å", "energy_meV_per_magnetic_atom": 3.3}]}, "measured": ["The measured magnetic order is antiferromagnetic, with ferromagnetic blocks of four Fe atoms, at 5 K, by neutron diffraction, on a powder (Nambu et al., arXiv:1202.5371, 2012).", "The measured ordered moment of its Fe atoms is 2.75 μB, at 5 K, by neutron diffraction, on a powder (Nambu et al., arXiv:1202.5371, 2012).", "A real order can be non-collinear, or repeat over a longer distance than any of the few arrangements that are calculated.", "An ordered moment that is measured by neutrons includes the orbital part, and in an antiferromagnet is lowered by zero-point fluctuations of the spins, while a calculated one is the spin within a sphere."], "ground_state": {"method": "r²SCAN+rVV10", "program": "dft", "energy_above_hull_meV_per_atom": 0}, "notes_on_the_results": {"notes": ["By their coarse meshes of k-points, the list's energies can be several meV off.", "The crystal's relaxation began in space group Pnma with 24 atoms in the primitive cell, and didn't keep that symmetry.", "Spins are parallel out to 2.62 Å, and opposed in all of the Fe1–Fe1 pairs at 2.83 Å and in all of the Fe2–Fe2 pairs at 2.84 Å.", "This is the lowest state found from 38 collinear starts. The list's distances and energies, per Fe, are from rougher runs with fewer k-points, on the structure relaxed from parallel spins. With the two compared states relaxed and with the full k-points, this state lies 178 meV per Fe below parallel spins. The list leaves out further states, from −10.5 up. In the list, the states at −26 and 0 are metals."]}}